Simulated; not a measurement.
{"formula": "Pd2InGa", "space_group": "P4/mmm", "property": "relaxed structure and formation energy", "method": {"name": "r²SCAN", "program": "dft", "known_error": "On alloys and other crystals with few anions or none in our tests, it missed measured formation enthalpies by 0.05 eV per atom and volumes by 1.5% on average. Its competing phases and elements may have used any of our builds. Put on one zero, their energies agreed within 0.13 meV per atom in nine of ten, but about one magnetic run in fifty ended in another state."}, "notes": ["A learned potential took the relaxation's first steps, and DFT finished it. No distortion of lower symmetry was looked for, except any that an order of spins or orbitals brings, so the crystal may be unstable against one.", "The hull is built from a list of measured and predicted phases of these elements, in the same method. Most of those were relaxed by a learned potential and then loosely by DFT, which in a few left the potential's cell as it was.", "In our tests the cohesive energies of 22 transition metals missed by 0.4 eV per atom on average, and a compound carries its elements' errors in proportion.", "The states at the Fermi level are averaged over about 0.1 eV.", "The formation energy is relative to fcc Pd (ferromagnetic in r²SCAN, unlike the real metal; the moments lower that metal by about 10 meV per Pd atom), tetragonal In and α-Ga."], "values": {"formation_energy_eV_per_atom": -0.566, "energy_above_hull_meV_per_atom": 49, "cohesive_energy_eV_per_atom": 3.93, "band_gap_eV": 0.0, "states_at_fermi_level_per_eV_per_atom": 0.36, "unenhanced_sommerfeld_coefficient_mJ_per_K2_per_mol_of_atoms": 0.84, "density_g_per_cm3": 10.31, "volume_Å3_per_atom": 16.0, "magnetic_order": "none", "dimensions_of_bonding": 3, "is_polar": false, "nearest_neighbours_Å": {"Pd–Ga": 2.63, "Pd–In": 2.88}, "neighbours": {"Pd": "4 Ga at 2.63 Å, 4 In at 2.88 Å and 5 Pd (1 at 2.94 and 4 at 3.09 Å)", "In": "8 Pd at 2.88 Å and 4 In at 3.09 Å", "Ga": "8 Pd at 2.63 Å and 4 Ga at 3.09 Å"}, "shortest_distances_of_other_pairs_Å": {"In–Ga": 3.35}, "lowest_mixture_of_other_formulas": [{"formula": "PdGa", "space_group": "P2_13", "share_of_atoms": 0.5, "formation_energy_eV_per_atom": -0.656, "structure_is_from": "the Materials Project"}, {"formula": "Pd13In9", "space_group": "P-3m1", "share_of_atoms": 0.262, "formation_energy_eV_per_atom": -0.588, "structure_is_by_analogy": true}, {"formula": "Pd2In3", "space_group": "P-3m1", "share_of_atoms": 0.238, "formation_energy_eV_per_atom": -0.556, "structure_is_from": "the Materials Project"}], "energy_above_that_mixture_meV_per_atom": 49}, "structure": {"cell": {"a": 3.088, "c": 6.708}, "sites": [["Pd", "2g", 0, 0, 0.2808], ["In", "1c", 0.5, 0.5, 0], ["Ga", "1d", 0.5, 0.5, 0.5]], "relaxed_in": "r²SCAN", "before_relaxation": {"source": "a calculated one from the Alexandria database", "space_group": "P4/mmm", "cell": {"a": 3.128, "c": 6.76}, "sites": [["Pd", "2g", 0, 0, 0.2795], ["In", "1c", 0.5, 0.5, 0], ["Ga", "1d", 0.5, 0.5, 0.5]]}}, "notes_on_the_results": {"notes": ["Another structure of this formula, one from Alexandria in space group P6_3/mmc, lies 38 meV per atom below the crystal. That structure has a formation energy of −0.604 eV per atom and 17.1 Å³ per atom, and is listed with 8 atoms in its primitive cell. On its own mesh of k-points, that structure's gap is zero in r²SCAN.", "No lower state came from starting with parallel spins."]}, "run_times": {"relaxation_and_ground_state": ["The learned potential PET-MAD, first guess at the structure, which DFT may not use (4 atoms): 9 s on 4 vCPUs (AMD EPYC).", "r²SCAN single point, 4 runs (4 atoms): from 6 s (128 k-points, spin-polarised) to 8 s (486 k-points, spin-polarised, light settings) on 4 vCPUs (Intel Xeon), summing to 27 s.", "r²SCAN relaxation (4 atoms, 576 k-points, 5 steps): 15 s on 4 vCPUs (Intel Xeon).", "r²SCAN relaxation (4 atoms, 3,150 k-points, 6 steps): 6 s on 16 vCPUs (AMD EPYC).", "r²SCAN single point with band energies (4 atoms, 648 k-points, bands at 306 k-points): 8 s on 4 vCPUs (Intel Xeon).", "Together these used 5.5 vCPU-minutes."]}}